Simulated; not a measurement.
{"reaction": "InMe(OMe)2 → In(OMe)2 + Me", "what": "Loss of Me from dimethoxo(methyl)indium as a radical, in the gas", "ligands": {"Me": "methyl", "OMe": "methoxo"}, "about": "Each species is calculated as one uncharged molecule in vacuum, in its lowest form found, whatever its form in a real solid, liquid or vapour. Molecules are chosen to fill series, and some have never been made.", "series": ["Loss of Me from MMe(OMe)2 as a radical, in the gas", "Loss of Me from InMeZ2 as a radical, in the gas", "Loss of Me from InMeₙ(OMe)₃₋ₙ as a radical, in the gas"], "method": {"program": "The DFT code, in Gaussian basis sets, with all electrons and scalar relativity (X2C).", "structures": "Shapes, conformers and spins were searched with the learned potential OrbMol-v2. The lowest few of each spin were then relaxed in PBE0-D3(BJ), which also gave the harmonic vibrations. That used x2c-TZVPPall on C and H, and the energies' basis on other atoms.", "energies": "Single points on those structures, each with a search for lower electronic states, in x2c-TZVPPall (quadruple zeta from K on) with added diffuse functions, and with no counterpoise correction. Open shells are unrestricted, and so is a singlet where that lowers it. Each species has the spin that is lowest in ωB97M-V, which is the main method. ωB97M(2) is a double hybrid.", "CCSD(T)": "On restricted Hartree–Fock orbitals, in x2c-TZVPPall, plus MP2's change on going to x2c-QZVPPall with added diffuse functions. Hf to Hg instead have cc-pwCVTZ-PP and cc-pwCVQZ-PP, with core potentials. The valence is correlated, with any shells just under it, and the rest is frozen. It isn't extrapolated to a complete basis.", "thermal_terms": "An ideal gas at 1 bar, of rigid rotors with PBE0-D3(BJ)'s unscaled harmonic vibrations. The entropy of modes under about 100 cm⁻¹ is damped by Grimme's formula. Only one conformer counts, so entropies and free energies of floppy molecules are rough. All the methods share these terms, and the spin–orbit shift.", "charges_and_bond_orders": "Intrinsic charges and spin populations come from the DFT code's own form of intrinsic atomic orbitals, and bond orders are Wiberg–Mayer indices in similar orbitals.", "spin_orbit_coupling": "Its shift is that of self-consistent two-component PBE0, in a triple-zeta basis with spin–orbit core potentials on heavy atoms. A light degenerate radical has its first-order lowering instead, and a free F, Cl or Br atom has its hydride's shift plus that lowering (an atom's from the DFT code's built-in PBE atom)."}, "check_against_measurements": "This reaction counts as unchecked, as the check had too few cases like it. On 36 measured main-group bond enthalpies (nearly all to H, halogens or alkyls, and none of them to Ga or In), ωB97M-V is off by a mean of 10 kJ/mol (3.1%), and passes the marks that were set beforehand.", "check_of_the_search": "Of 139 random reactions that were searched again, with 2.5 times the effort and other random starts, 0 of 263 species and 2 of 32 saddles came out over 4 kJ/mol lower. The largest fall in a barrier was 41 kJ/mol (13%). The reaction enthalpies moved by a mean of 0.1 kJ/mol (0.04%). That leaves out 1 whose repeat hadn't ended.", "products_less_reactants": {"enthalpy_at_298_K_kJ_per_mol": {"ωB97M-V": 262.9, "PBE0-D3(BJ)": 245.1, "r²SCAN-D4": 222.3, "ωB97M(2)": 263.4, "CCSD(T)": 261.0}, "agreement": "The 5 values agree on its sign. They span 41 kJ/mol, or 16% of ωB97M-V's.", "its_parts_kJ_per_mol": {"ωB97M-V electronic energy": 276.7, "spin–orbit shift": 0.2, "PBE0-D3(BJ) zero-point energy": -17.5, "heating to 298 K": 3.6}, "PBE0-D3(BJ)_entropy_at_298_K_J_per_mol_K": 138, "ωB97M-V_Gibbs_energy_at_1_bar_kJ_per_mol": {"298 K": 222, "500 K": 193, "700 K": 164}, "D3(BJ)_dispersion's_part_of_PBE0's_value_kJ_per_mol": 6.8}, "the_broken_bond_in_PBE0-D3(BJ)": {"ligand": "Me", "distances_Å": {"In–C": 2.123}, "bond_order": 0.91, "relaxed_force_constant_N_per_m": 208, "ligand's_intrinsic_charge_e": -0.25, "ligand's_Bader_charge_e": -0.29, "electronic_energy_to_part_the_unrelaxed_fragments_kJ_per_mol": 307, "their_relaxation_afterwards_kJ_per_mol": {"the rest": -20, "the ligand": -29}}, "ceilings_on_the_rate": {"method": "A rough ceiling, as no path was searched: the equilibrium constant, times the rate at which the two products would rejoin if every collision of hard spheres 5 Å across did so, and at most kT/h. A barrier to rejoining, a change of spin or the need to line up makes the real rate lower, perhaps by powers of ten. It's the forward rate alone, in the high-pressure limit, so a small molecule at a reactor's pressure can be far slower, and a surface far faster. The rates aren't checked against measurements, and an error of 10 kJ/mol changes one 8-fold at 300 °C. The methods share their entropies, whose error can be tenfold too, and isn't in the spread.", "200 °C": {"log10_of_the_rate_per_s": {"ωB97M-V": -11.7, "PBE0-D3(BJ)": -9.7, "r²SCAN-D4": -7.2, "ωB97M(2)": -11.7, "CCSD(T)": -11.5}, "spread_across_methods_in_powers_of_ten": 4.5, "in_ωB97M-V": {"set_by": "the products' parting", "ΔH_kJ_per_mol": 263, "log10_of_the_prefactor_of_exp(−ΔH/RT)_per_s": 17.3}}, "300 °C": {"log10_of_the_rate_per_s": {"ωB97M-V": -6.6, "PBE0-D3(BJ)": -5.0, "r²SCAN-D4": -2.9, "ωB97M(2)": -6.7, "CCSD(T)": -6.4}, "spread_across_methods_in_powers_of_ten": 3.7, "in_ωB97M-V": {"set_by": "the products' parting", "ΔH_kJ_per_mol": 262, "log10_of_the_prefactor_of_exp(−ΔH/RT)_per_s": 17.3}}, "400 °C": {"log10_of_the_rate_per_s": {"ωB97M-V": -3.1, "PBE0-D3(BJ)": -1.7, "r²SCAN-D4": 0.1, "ωB97M(2)": -3.1, "CCSD(T)": -2.9}, "spread_across_methods_in_powers_of_ten": 3.2, "in_ωB97M-V": {"set_by": "the products' parting", "ΔH_kJ_per_mol": 261, "log10_of_the_prefactor_of_exp(−ΔH/RT)_per_s": 17.2}}}, "species": [{"species": "InMe(OMe)2", "name": "dimethoxo(methyl)indium", "formula": "C3H9InO2", "spin": "singlet", "starts_relaxed": {"by the learned potential": 32, "by DFT, until clearly higher": 2}, "in_PBE0-D3(BJ)": {"bonds_to_the_centre": [{"ligand": "Me", "count": 1, "distances_Å": {"In–C": 2.123}, "bond_order": 0.91, "relaxed_force_constant_N_per_m": 208, "ligand's_intrinsic_charge_e": -0.25}, {"ligand": "OMe", "count": 2, "distances_Å": {"In–O": 1.989}, "bond_order": 0.75, "relaxed_force_constant_N_per_m": 277, "ligand's_intrinsic_charge_e": -0.5}], "angles_degrees": {"C–In–O": [123], "O–In–O": [115]}, "centre's_charge_e": {"intrinsic": 1.24, "Bader": 1.6}, "dipole_moment_D": 1.02, "highest_filled_level_eV": -7.17, "orbital_gap_eV": 6.05, "zero_point_energy_kJ_per_mol": 309.1, "entropy_at_298_K_J_per_mol_K": 441, "strongest_harmonic_infrared_bands_[cm⁻¹,km/mol]": [[514, 111], [1136, 358], [2988, 211], [3040, 101], [3057, 104]], "atoms_Å": "In 0.000 0.000 0.000; C -0.439 -1.708 -1.182; H -1.323 -1.516 -1.786; H 0.410 -1.928 -1.828; H -0.616 -2.561 -0.529; C -0.929 2.788 0.756; O -1.150 1.622 0.011; H -0.997 2.618 1.838; H 0.049 3.245 0.555; H -1.695 3.524 0.491; C 1.959 1.188 1.990; O 1.596 0.104 1.181; H 1.172 1.476 2.698; H 2.841 0.908 2.576; H 2.222 2.080 1.408"}}, {"species": "In(OMe)2", "name": "dimethoxoindium", "formula": "C2H6InO2", "spin": "doublet", "⟨S²⟩_in_ωB97M-V": 0.759, "starts_relaxed": {"by the learned potential": 32, "by DFT, until clearly higher": 2}, "in_PBE0-D3(BJ)": {"bonds_to_the_centre": [{"ligand": "OMe", "count": 2, "distances_Å": {"In–O": 2.011}, "bond_order": 0.82, "relaxed_force_constant_N_per_m": 225, "ligand's_intrinsic_charge_e": -0.43}], "angles_degrees": {"O–In–O": [110]}, "centre's_charge_e": {"intrinsic": 0.86, "Bader": 1.17}, "centre's_intrinsic_spin_population": 0.58, "dipole_moment_D": 2.64, "highest_filled_level_eV": -6.29, "orbital_gap_eV": 2.71, "zero_point_energy_kJ_per_mol": 213.4, "entropy_at_298_K_J_per_mol_K": 384, "strongest_harmonic_infrared_bands_[cm⁻¹,km/mol]": [[477, 48], [1110, 328], [1463, 66], [2984, 292], [3040, 109]], "atoms_Å": "In 0.000 0.000 0.000; C 1.138 -1.650 -2.307; O 0.370 -0.555 -1.897; H 1.147 -1.665 -3.402; H 2.180 -1.589 -1.971; H 0.728 -2.610 -1.969; C -1.621 2.306 1.180; O -1.162 1.641 0.038; H -2.259 1.678 1.813; H -0.807 2.699 1.802; H -2.224 3.161 0.853"}}, {"species": "Me", "name": "methyl radical", "formula": "CH3", "smiles": "[CH3]", "spin": "doublet", "⟨S²⟩_in_ωB97M-V": 0.753}], "run_times": ["search over shapes, conformers and spins, with the learned potential OrbMol-v2, 3 runs (4 to 15 atoms): 14 to 100 s each on 4 vCPUs (AMD EPYC).", "PBE0-D3(BJ) relaxations and vibrations, in the DFT code (15 atoms): 221 s on 8 vCPUs (AMD EPYC).", "single points in four functionals, with PBE0's charges and bond orders, in the DFT code (15 atoms): 100 s on 8 vCPUs (AMD EPYC).", "PBE0-D3(BJ) relaxations and vibrations, in the DFT code, 2 runs (4 to 11 atoms): 14 to 243 s each on 4 vCPUs (AMD EPYC, Intel Xeon).", "single points in four functionals, with PBE0's charges and bond orders, in the DFT code, 2 runs (4 to 11 atoms): 15 to 79 s each on 4 vCPUs (AMD EPYC).", "PBE0 single points without and with spin–orbit coupling, in the DFT code, 3 runs (4 to 15 atoms): 3 to 65 s each on 4 vCPUs (AMD EPYC).", "CCSD(T) in a triple-zeta basis, and MP2 in a quadruple-zeta one, in the DFT code, 2 runs (11 to 15 atoms): 129 to 190 s each on 16 vCPUs (AMD EPYC).", "CCSD(T) in a triple-zeta basis, and MP2 in a quadruple-zeta one, in the DFT code (4 atoms): 4 s on 4 vCPUs (AMD EPYC).", "PBE0-D3(BJ) single points of the two unrelaxed fragments, in the DFT code (11 atoms): 9 s on 4 vCPUs (AMD EPYC)."]}